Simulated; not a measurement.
{"formula": "Ca3TeO6", "space_group": "P2_1/c", "property": "lattice thermal conductivity", "of": {"temperature_K": 300}, "method": {"name": "the phonons' Boltzmann equation with three-phonon, four-phonon and isotope scattering, and wave-like tunnelling between branches, on forces from r²SCAN", "program": "The DFT code, phono3py 4.13 and FourPhonon 1.3, with our own scripts for the force constants", "known_error": "In our test of r²SCAN near 300 K on 44 crystals that are bonded in three dimensions, it lay typically 13% above single crystals' measured values and 50% above polycrystals', and one in ten was off by a factor of 2."}, "notes": ["The crystal is taken as perfectly ordered, and any mixing of its elements on one kind of site, as in a solid solution, would usually lower the conductivity, and greatly if their masses differ widely.", "The conductivity is a mean over directions, for the perfect lattice as it is at 0 K, whether or not that survives to this temperature.", "The force constants were fitted to the forces in 70 randomly displaced supercells, with Born charges found by perturbation theory with r²SCAN.", "The strongest bonds set the cubic forces' share, which says little of a loosely held atom.", "The carriers' medians are weighted by the heat that each mode carries, and that of the free path needn't be the product of the other two. These medians follow whichever modes still carry the heat, so more scattering can raise them.", "Branches are counted from the lowest at each wavevector.", "The phonons' mesh has 315 wavevectors, and a listed mode's share of the heat is that of all its equivalent wavevectors together. The modes nearest Γ also stand for the longer waves that the mesh misses, so their shares, and those of the lowest frequencies, depend on the mesh. The four-phonon rates are sampled at random, so the lifetime and share of a mode that is scattered mostly that way can be far off.", "Tunnelling between branches is in the conductivity, and is left out of the shares of the heat and of the medians.", "The grains' walls are taken to scatter every phonon. The values by axis within one grain have the bulk crystal's tunnelling.", "An element's sites are numbered in the order in which the structure lists them.", "Wavevectors q are in the reciprocal axes of the conventional cell.", "The values leave out spin–orbit coupling.", "The remaining notes are on the crystal's structure and ground state.", "The gap in r²SCAN is typically 20 to 30% too narrow, by our tests."], "structure": {"cell": {"a": 5.566, "b": 5.812, "c": 9.742, "beta": 124.55}, "sites": [["Ca", "2a", 0, 0, 0], ["Ca", "4e", 0.2288, 0.0549, 0.745], ["Te", "2d", 0.5, 0, 0.5], ["O", "4e", 0.1689, 0.1784, 0.4505], ["O", "4e", 0.26, 0.7258, 0.43], ["O", "4e", 0.3885, 0.0542, 0.2752]], "relaxed_in": "r²SCAN", "starting_structure": "a calculated one from the Materials Project"}, "values": {"conductivity_W_per_m_K": 3.3, "conductivity_by_axis_W_per_m_K": {"a": 3.2, "b": 3.4, "c": 3.2}, "principal_conductivities_W_per_m_K": [3.1, 3.4, 3.4], "isotopically_pure_conductivity_W_per_m_K": 3.3, "conductivity_in_100_nm_grains_W_per_m_K": 2.6, "conductivity_by_axis_within_one_100_nm_grain_W_per_m_K": {"a": 2.5, "b": 2.7, "c": 2.5}, "frequency_below_which_heat_is_carried_in_100_nm_grains_cm-1": {"50%": 80, "90%": 254}, "percent_of_heat_by_the_lowest_three_branches_in_100_nm_grains": 63, "lattice_thermal_diffusivity_mm2_per_s": 1.3, "isochoric_heat_capacity_MJ_per_m3_K": 2.48, "heat_carriers": {"median_free_path_nm": 27, "median_speed_km_per_s": 3.6, "median_lifetime_ps": 5.4, "percent_of_heat_capacity_that_carries_half_the_heat": 0.47}, "frequency_below_which_heat_is_carried_cm-1": {"50%": 64, "90%": 212}, "percent_of_heat_by_frequency_cm-1": {"0 to 50": 28, "50 to 100": 44, "100 to 150": 10, "150 to 200": 6, "200 to 250": 3, "250 to 300": 3, "300 to 350": 2, "over 350": 3}, "percent_of_heat_by_branch": {"1": 24, "2": 25, "3": 23, "4": 2, "5": 2, "6": 2, "7 to 60": 22}, "modes_that_carry_the_most_heat": [{"branch": 3, "at": "q = (1/9, 0, 0)", "equivalent_wavevectors": 2, "frequency_cm-1": 55, "speed_km_per_s": 6.6, "lifetime_ps": 14, "percent_of_heat": 3.8}, {"branch": 3, "at": "q = (1/9, 0, −1/5)", "equivalent_wavevectors": 2, "frequency_cm-1": 51, "speed_km_per_s": 6.6, "lifetime_ps": 14, "percent_of_heat": 3.5}, {"branch": 3, "at": "q = (0, 1/7, 0)", "equivalent_wavevectors": 2, "frequency_cm-1": 60, "speed_km_per_s": 7.0, "lifetime_ps": 8.9, "percent_of_heat": 3.1}, {"branch": 3, "at": "q = (0, 0, 1/5)", "equivalent_wavevectors": 2, "frequency_cm-1": 57, "speed_km_per_s": 6.6, "lifetime_ps": 11, "percent_of_heat": 3.1}, {"branch": 1, "at": "q = (0, 1/7, 0)", "equivalent_wavevectors": 2, "frequency_cm-1": 32, "speed_km_per_s": 3.8, "lifetime_ps": 29, "percent_of_heat": 3.0}, {"branch": 1, "at": "q = (1/9, 0, 0)", "equivalent_wavevectors": 2, "frequency_cm-1": 31, "speed_km_per_s": 3.7, "lifetime_ps": 29, "percent_of_heat": 2.6}, {"branch": 2, "at": "q = (1/9, 0, 0)", "equivalent_wavevectors": 2, "frequency_cm-1": 33, "speed_km_per_s": 4.0, "lifetime_ps": 24, "percent_of_heat": 2.4}, {"branch": 3, "at": "q = (0, 1/7, 1/5)", "equivalent_wavevectors": 4, "frequency_cm-1": 80, "speed_km_per_s": 6.3, "lifetime_ps": 4.9, "percent_of_heat": 2.2}], "heat_capacity_weighted_anharmonic_linewidth_percent_of_frequency": 2.9, "cubic_forces_at_classical_thermal_displacements_percent_of_harmonic": 14, "four_phonon_percent_of_heat_carrying_phonons_scattering": 16, "tunnelling_percent_of_conductivity": 16}, "ground_state": {"method": "r²SCAN", "program": "dft", "energy_above_hull_meV_per_atom": 0, "magnetic_order": "none"}, "notes_on_the_results": {"notes": ["The direction of the lowest principal value lies 27° from a.", "The conductivity would be 20% higher without four-phonon scattering, and unchanged in the relaxation-time approximation.", "Our own correction for the longest sound waves, which phono3py's mesh samples poorly, gives 16% of the conductivity.", "Tunnelling isn't calculated again for the mean values without four-phonon scattering, with one isotope of each element and in grains, but is held at 0.53 W/(m K).", "By the fitted force constants, the lowest optical mode at Γ is 99 cm⁻¹, moving the atoms mostly along a, with 46% of its kinetic energy on Te, 34% on O (18% on O1 and 11% on O2) and 20% on Ca (18% on Ca2); and the lowest mode of the waves that double the cell, at q = (1/2, 0, 0), is 63 cm⁻¹, with 57% of its kinetic energy on O (23% on O1 and 19% on O3) and 43% on Ca (25% on Ca2 and 17% on Ca1).", "A separate calculation of its harmonic spectrum, by frozen waves, found no imaginary mode at its own wavevectors."]}, "run_times": {"this_property": ["Drawing of randomly displaced supercells: 3 s on 4 vCPUs (Intel Xeon).", "r²SCAN single point, 74 runs: from 7 s (80 atoms, 4 k-points) to 29 s (100 atoms, 2×2×2 k-mesh) on 16 vCPUs (AMD EPYC), summing to 18 min.", "r²SCAN DFPT permittivity and Born charges with their ground state (20 atoms, 36 k-points, further k-points of its own for the field's response): 10 s on 16 vCPUs (AMD EPYC).", "phono3py and FourPhonon, phonon Boltzmann transport with three-phonon scattering and randomly sampled four-phonon processes, after a fit of force constants to given forces (20 atoms, 315 three-phonon q-points): 5.1 min on 16 vCPUs (AMD EPYC).", "Together these used 6.1 vCPU-hours."]}}